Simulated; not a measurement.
{"formula": "BiScIn2O6", "space_group": "R3", "property": "Bader charges", "method": {"name": "r²SCAN, with Bader's analysis of the density", "program": "our DFT code", "known_error": "In our tests on over 100 crystals, our DFT code's and VASP's mean charges of an element differed by 0.01 e in the median, and by about 0.3 e at most, in perchlorates, where our DFT code's match a calculation with all the electrons."}, "notes": ["A Bader charge is not an oxidation state: in a salt it's usually smaller, and in an alloy it also counts how the atoms share the space.", "Our own script averages the atoms' charges, and gives any maximum of the density on a bond between two like atoms of a non-metal or metalloid to those atoms.", "The values leave out spin–orbit coupling.", "The remaining notes are on the crystal's structure and ground state.", "With spin–orbit coupling a gap in r²SCAN is usually too narrow, so it needn't be nearer the real one than the gap without."], "structure": {"cell": {"a": 5.605, "c": 14.685}, "sites": [["Bi", "3a", 0, 0, 0], ["Sc", "3a", 0, 0, 0.4883], ["In", "3a", 0, 0, 0.2759], ["In", "3a", 0, 0, 0.7814], ["O", "9b", 0.0265, 0.6689, 0.5479], ["O", "9b", 0.0344, 0.2954, 0.3859]], "relaxed_in": "r²SCAN", "starting_structure": "a calculated one from the Alexandria database"}, "values": {"mean_charges_e": {"Bi": 1.94, "Sc": 2.12, "In": 1.94, "O": -1.32}, "mean_basin_volumes_Å3": {"Bi": 17.6, "Sc": 8.8, "In": 12.0, "O": 13.8}}, "ground_state": {"method": "r²SCAN", "program": "our DFT code", "energy_above_hull_meV_per_atom": 78, "magnetic_order": "none"}, "notes_on_the_results": {"notes": ["The remaining notes are on the crystal's structure and ground state.", "Without spin–orbit coupling, a wide gap in r²SCAN of an oxide of Bi is typically within about 10% of the measured edge of absorption."]}, "run_times": {"this_property": ["Our DFT code, r²SCAN single point with Bader charges (10 atoms, 7×7×7 k-mesh): 20 s on 4 vCPUs (AMD EPYC)."]}}